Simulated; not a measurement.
{"formula": "Sr2Ti2O5", "space_group": "Pbam", "property": "relaxed structure and formation energy", "method": {"name": "r²SCAN+U (U = 1.4 eV on Ti)", "program": "dft", "known_error": "On oxides and halides with a U in our tests, it missed measured formation enthalpies by 0.03 eV per atom and volumes by 1% on average. Its competing phases and elements may have used any of our builds. Put on one zero, their energies agreed within 0.13 meV per atom in nine of ten, but about one magnetic run in fifty ended in another state."}, "notes": ["A learned potential took the relaxation's first steps, and DFT finished it. No distortion of lower symmetry was looked for, except any that an order of spins or orbitals brings, so the crystal may be unstable against one.", "The hull is built from a list of measured and predicted phases of these elements, in the same method. Most of those were relaxed by a learned potential and then loosely by DFT, which in a few left the potential's cell as it was.", "The energies of the metals with a U, and of O₂, F₂ and Cl₂, each have a shift that is fitted to measured formation enthalpies.", "A label such as O1 counts that element's sites, in the structure's order.", "The formation energy is relative to fcc Sr (ferromagnetic in r²SCAN, unlike the real metal; the moments lower that metal by about 8 meV per Sr atom), Ti's fitted energy and O₂'s fitted energy.", "r²SCAN+U can choose the wrong magnetic order, or give one to a crystal that really has none.", "A U can give moments to a compound with one d electron that really has none, as it does the metal SrVO₃, and VO₂, whose ions really pair."], "caution": "Some of these results are doubtful; see the notes after them.", "values": {"formation_energy_eV_per_atom": -3.164, "energy_above_hull_meV_per_atom": 71, "band_gap_eV": 0.0, "states_at_fermi_level_per_eV_per_atom": 0.011, "unenhanced_sommerfeld_coefficient_mJ_per_K2_per_mol_of_atoms": 0.02, "density_g_per_cm3": 4.89, "volume_Å3_per_atom": 13.23, "magnetic_order": "antiferromagnetic", "kind_of_order_is_decided_in_this_method": true, "net_moment_μB_per_formula_unit": 0.0, "dimensions_of_bonding": 3, "is_polar": false, "nearest_neighbours_Å": {"Ti–O": 1.94, "Sr–O": 2.65}, "neighbours": {"Sr": "10 O at 2.65 to 2.92 Å", "Ti": "5 O at 1.94 to 2.02 Å [TiO₅ square pyramid]", "O1": "2 Ti at 2.00 Å (180° apart) and 4 Sr at 2.71 Å", "O2": "2 Ti at 1.95 Å (165° apart) and 4 Sr at 2.65 to 2.92 Å", "O3": "2 Ti at 1.94 and 2.02 Å (170° apart) and 4 Sr (2 at 2.65 and 2 at 2.81 Å)"}, "shortest_distances_of_other_pairs_Å": {"Sr–Ti": 3.33, "Ti–Ti": 3.77, "Sr–Sr": 3.8}, "lowest_mixture_of_other_formulas": [{"formula": "Sr4Ti3O10", "space_group": "I4/mmm", "share_of_atoms": 0.944, "formation_energy_eV_per_atom": -3.425, "structure_is_from": "the Materials Project"}, {"formula": "Ti", "share_of_atoms": 0.056}], "energy_above_that_mixture_meV_per_atom": 71}, "structure": {"cell": {"a": 5.559, "b": 11.06, "c": 3.873}, "sites": [["Sr", "4g", 0.2227, 0.1302, 0], ["Ti", "4h", 0.2352, 0.377, 0.5], ["O", "2b", 0, 0, 0.5], ["O", "4g", 0.202, 0.3939, 0], ["O", "4h", 0.0411, 0.742, 0.5]], "relaxed_in": "r²SCAN+U (U = 1.4 eV on Ti)", "before_relaxation": {"source": "a calculated one from the Open Quantum Materials Database", "space_group": "Pbam", "cell": {"a": 5.534, "b": 10.888, "c": 3.897}, "sites": [["Sr", "4g", 0.2165, 0.1308, 0], ["Ti", "4h", 0.2301, 0.3774, 0.5], ["O", "2b", 0, 0, 0.5], ["O", "4g", 0.1985, 0.3937, 0], ["O", "4h", 0.0514, 0.7382, 0.5]]}}, "notes_on_the_results": {"notes": ["The states at the Fermi level are averaged over about 0.1 eV. The mesh of k-points doesn't resolve so few, so they and the Sommerfeld coefficient are only rough.", "Through its 10 O, Sr shares faces with 5 Sr and 4 Ti, edges with 1 Sr and 4 Ti, and corners with 10 Sr. Through its 5 O, Ti shares faces with 4 Sr, edges with 4 Sr, and corners with 5 Ti (Ti–O–Ti 165 to 180°).", "Another structure of this formula, one from the Materials Project in space group Cm, lies 8 meV per atom below the crystal. That structure has a formation energy of −3.172 eV per atom and 13.6 Å³ per atom, and is listed with 18 atoms in its primitive cell. On its own mesh of k-points, that structure's gap is 0.1 eV in r²SCAN+U (a full calculation may find another magnetic order, and a gap that differs by about 1 eV).", "The lowest calculated mixture of competing phases rests on the fitted energy of Ti, with which that metal's compounds are usually off by 0.1 eV for each of its atoms, and seldom by over 0.3. Alloys and other metal-rich compounds of Ti are left out in r²SCAN+U, and one of them might lower the mixture.", "Occupations of the d shells' natural orbitals, out of 1 for each spin, with U = 1.4 eV on Ti: Ti, majority 0.63, 0.40, 0.26, 0.15 × 2 and minority 0.24, 0.20, 0.15, 0.14, 0.11.", "The electrons with a U may settle in several states, and this is the lowest that a search found in this cell.", "Any gap is under 0.05 eV, as the valence and conduction bands touch or nearly do. They are at most 0.02 eV apart.", "The crystal comes out as a metal with its U, which suits insulators: a U favours moments, and an order of charges or orbitals that would open a gap can be missed."]}, "run_times": {"relaxation_and_ground_state": ["The learned potential PET-MAD, first guess at the structure, which DFT may not use (18 atoms): 20 s on 4 vCPUs (AMD EPYC).", "r²SCAN+U single point, 10 runs: from 14 s (18 atoms, 80 k-points, light settings) to 63 s (18 atoms, 80 k-points, spin-polarised, light settings) on 4 vCPUs (AMD EPYC), summing to 4.4 min.", "r²SCAN+U single point, 14 runs (spin-polarised): from 11 s (18 atoms, 80 k-points, light settings) to 56 s (36 atoms, 192 k-points) on 16 vCPUs (AMD EPYC), summing to 5.2 min.", "r²SCAN+U search for the lowest filling of the orbitals, 2 runs (spin-polarised, light settings): 22 s (36 atoms, 8 k-points) and 1.7 min (18 atoms, 18 k-points) on 4 vCPUs (AMD EPYC).", "r²SCAN+U relaxation, 2 runs (spin-polarised): 35 s (18 atoms, 180 k-points, 7 steps) and 3.1 min (36 atoms, 80 k-points, 14 steps) on 16 vCPUs (AMD EPYC).", "r²SCAN+U single point with band energies, 3 runs (36 atoms, 210 k-points, spin-polarised): from 47 s (bands at 14 k-points) to 74 s (bands at 72 k-points) on 16 vCPUs (AMD EPYC), summing to 3.1 min.", "Together these used 3.6 vCPU-hours."]}}